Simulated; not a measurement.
{"material": "amorphous MgZnO₂ on Si", "family": "amorphous insulators on silicon, germanium and other cubic channels", "design": {"channel": "Si", "host": "Zn", "guest": "Mg", "share": 0.5, "nitrogen": 0}, "what": "one periodic stack of amorphous MgZnO₂ and Si(001), with two interfaces", "formula": "Mg38Zn38O92Si88", "method": "A stack is periodic, with two abrupt interfaces on Si(001), and has no native oxide, interlayer, hydrogen or fixed charge. The insulator has just enough extra anions to take the electrons of the faces' cut bonds. The insulator was melted and quenched between the faces by the learned potential PET-MAD, with every mass set to 25 u, under restraints that keep the channel whole, its back bonds free of anions, the anions apart and the film unpolarised. Then r²SCAN relaxed it for up to about eight steps at one k-point, with the channel's inner planes held, and lined up the two sides by the potentials at their atoms. The insulator's edges are medians over 6 cells of the glass alone, which PET-MAD quenched and r²SCAN relaxed. They are from PBE0 with 1/ε∞ of exact exchange, in one snapshot of PET-MAD's zero-point and 300 K vibrations. The channel's edges are HSE06's at r²SCAN's lattice, with the valence edge raised as spin–orbit coupling raises r²SCAN's. The code is our DFT code, but for the channel's lattice and spin–orbit shift and the glass's ε∞, which are VASP's.", "check_against_measurements": {"summary": "This method failed its check, against internal photoemission from one group on 12 channels and photoemission from seven groups on silicon. Between channels, a change in the insulator's conduction edge over the channel's valence edge was 0.68 eV off (root mean square), where 0.5 was allowed and predicting no change gives 0.70. A change of insulator was 0.69 eV off for electrons, against 0.64, and 0.87 for holes, against 0.92. Without silica, both were about twice as far off as predicting no change. Against internal photoemission, the conduction edges of insulators other than silica lay 0.5 eV too low on silicon, on average, and 0.5 eV too high on germanium. Barriers for holes were 0.7 eV too high on average, and Al₂O₃'s and HfO₂'s on silicon 0.9 to 2.3 eV too high. Nine of the alloy channels weren't compared, SiGe among them. The channel's gap, which the barrier for electrons subtracts, is unchecked, as are the density, the permittivity and the bonds.", "properties": {}}, "caveats": ["The potential feels no long-range field, and it sets where the ions near the interface end up, and so the interface's dipole. Melting eight pairs again in r²SCAN moved their mean barriers by up to 0.7 eV, and the standard errors leave that out.", "A stack has a gap if r²SCAN gives it over 0.3 eV at its one k-point. The others are averaged in, and the mean is unsound if they are the majority.", "By our own rule, a cell is partly crystallised if its cations' strongest Bragg peak is over half a perfect crystal's. Glassy ones have 0.15 to 0.4 of it, and some lie between.", "The hybrid's gaps of these glasses can miss those of real films by about 2 eV either way. Silica's is 9.9 eV against a measured 8.9 (Afanas'ev and Stesmans, 2000)."], "against_photoemission": "This very pair wasn't compared. In the check's MgO on Si, the insulator's conduction edge over the channel's valence edge is 0.80 eV below one group's measured value, and the barrier for holes is 0.31 eV above what follows from that group's gap of the insulator. This design may miss by another amount.", "this_stack": {"electron_barrier_ev": -0.143, "hole_barrier_ev": 3.054, "r2scan_gap_at_one_k_point_ev": 0.112}, "mean_of_all_stacks": {"electron_barrier_ev": -0.183, "hole_barrier_ev": 3.095, "percent_with_a_gap": 50.0}, "partly_crystallised": false, "strongest_bragg_peak_of_the_cations": 0.239, "mean_atom_of_the_channel_faces": {"bonds_to_insulator_anions": 2.125, "bonds_to_insulator_cations": 0.0, "bonds_along_the_face": 0.0, "share_with_under_four_bonds": 0.0}, "largest_force_left_ev_angstrom": 0.117, "quench_ps": 14.7, "structure_from_learned_potential": {"lattice_angstrom": [[10.88, 0.0, 0.0], [0.0, 10.88, 0.0], [0.0, 0.0, 32.978]], "sites_fractional": [["Si", 0.9644, 0.9944, 0.415], ["Si", 0.2737, 0.2755, 0.406], ["Si", 0.9885, 0.4865, 0.4128], ["Si", 0.2726, 0.7729, 0.4183], ["Si", 0.4828, 0.9808, 0.4136], ["Si", 0.7765, 0.2776, 0.4119], ["Si", 0.4799, 0.4899, 0.4134], ["Si", 0.8035, 0.7588, 0.4345], ["Si", 0.1243, 0.3809, 0.3691], ["Si", 0.3796, 0.1229, 0.3707], ["Si", 0.1217, 0.8805, 0.378], ["Si", 0.3711, 0.6311, 0.3729], ["Si", 0.627, 0.383, 0.3734], ["Si", 0.8745, 0.1329, 0.3697], ["Si", 0.6149, 0.8851, 0.3675], ["Si", 0.8721, 0.6352, 0.3765], ["Si", 0.003, 0.2517, 0.3289], ["Si", 0.2467, 0.9987, 0.3319], ["Si", 0.0017, 0.753, 0.3332], ["Si", 0.2512, 0.5057, 0.3296], ["Si", 0.5053, 0.2519, 0.3309], ["Si", 0.7503, 0.0032, 0.3296], ["Si", 0.4998, 0.748, 0.3301], ["Si", 0.7522, 0.5073, 0.332], ["Si", 0.125, 0.125, 0.2887], ["Si", 0.375, 0.375, 0.2887], ["Si", 0.125, 0.625, 0.2887], ["Si", 0.375, 0.875, 0.2887], ["Si", 0.625, 0.125, 0.2887], ["Si", 0.875, 0.375, 0.2887], ["Si", 0.625, 0.625, 0.2887], ["Si", 0.875, 0.875, 0.2887], ["Si", 0.0, 0.0, 0.2474], ["Si", 0.25, 0.25, 0.2474], ["Si", 0.0, 0.5, 0.2474], ["Si", 0.25, 0.75, 0.2474], ["Si", 0.5, 0.0, 0.2474], ["Si", 0.75, 0.25, 0.2474], ["Si", 0.5, 0.5, 0.2474], ["Si", 0.75, 0.75, 0.2474], ["Si", 0.125, 0.375, 0.2062], ["Si", 0.375, 0.125, 0.2062], ["Si", 0.125, 0.875, 0.2062], ["Si", 0.375, 0.625, 0.2062], ["Si", 0.625, 0.375, 0.2062], ["Si", 0.875, 0.125, 0.2062], ["Si", 0.625, 0.875, 0.2062], ["Si", 0.875, 0.625, 0.2062], ["Si", 0.0, 0.25, 0.165], ["Si", 0.25, 0.0, 0.165], ["Si", 0.0, 0.75, 0.165], ["Si", 0.25, 0.5, 0.165], ["Si", 0.5, 0.25, 0.165], ["Si", 0.75, 0.0, 0.165], ["Si", 0.5, 0.75, 0.165], ["Si", 0.75, 0.5, 0.165], ["Si", 0.125, 0.125, 0.1237], ["Si", 0.375, 0.375, 0.1237], ["Si", 0.125, 0.625, 0.1237], ["Si", 0.375, 0.875, 0.1237], ["Si", 0.625, 0.125, 0.1237], ["Si", 0.875, 0.375, 0.1237], ["Si", 0.625, 0.625, 0.1237], ["Si", 0.875, 0.875, 0.1237], ["Si", 0.9947, 0.0041, 0.0793], ["Si", 0.2464, 0.2533, 0.0813], ["Si", 0.0074, 0.4959, 0.0811], ["Si", 0.2475, 0.7533, 0.0846], ["Si", 0.5077, 0.9936, 0.0851], ["Si", 0.7518, 0.2485, 0.0792], ["Si", 0.505, 0.497, 0.0816], ["Si", 0.7521, 0.7487, 0.0815], ["Si", 0.1336, 0.3799, 0.0346], ["Si", 0.3786, 0.119, 0.0477], ["Si", 0.1269, 0.8762, 0.0414], ["Si", 0.3817, 0.6358, 0.0461], ["Si", 0.6281, 0.3752, 0.0363], ["Si", 0.8726, 0.1261, 0.0323], ["Si", 0.6451, 0.8937, 0.0426], ["Si", 0.8843, 0.6233, 0.0404], ["Si", 0.9893, 0.2758, 0.9898], ["Si", 0.2774, 0.985, 0.004], ["Si", 0.03, 0.7302, 0.9987], ["Si", 0.2534, 0.5388, 0.9991], ["Si", 0.5033, 0.2216, 0.0031], ["Si", 0.7354, 0.062, 0.9752], ["Si", 0.4918, 0.7873, 0.0093], ["Si", 0.781, 0.4873, 0.9962], ["O", 0.9135, 0.5193, 0.6217], ["O", 0.2262, 0.04, 0.9614], ["Mg", 0.2551, 0.212, 0.9326], ["Mg", 0.5869, 0.8778, 0.4921], ["O", 0.6623, 0.7556, 0.4492], ["O", 0.2794, 0.1593, 0.6001], ["O", 0.7964, 0.1549, 0.9422], ["O", 0.2086, 0.1199, 0.5239], ["O", 0.8743, 0.3774, 0.9757], ["O", 0.752, 0.7403, 0.7668], ["Mg", 0.5744, 0.0161, 0.8168], ["O", 0.2511, 0.8943, 0.5694], ["Mg", 0.9002, 0.3948, 0.7494], ["Zn", 0.0436, 0.8161, 0.7447], ["Mg", 0.3815, 0.5875, 0.7873], ["O", 0.2827, 0.2241, 0.7802], ["Mg", 0.1066, 0.4499, 0.506], ["Mg", 0.3695, 0.6257, 0.4958], ["O", 0.2289, 0.2376, 0.4507], ["O", 0.5382, 0.7832, 0.6144], ["O", 0.7473, 0.9458, 0.5117], ["O", 0.7503, 0.9934, 0.8404], ["Zn", 0.7928, 0.9062, 0.788], ["Zn", 0.8074, 0.6069, 0.8023], ["O", 0.8639, 0.256, 0.8723], ["O", 0.322, 0.3163, 0.6925], ["O", 0.0428, 0.5743, 0.5441], ["O", 0.7497, 0.7454, 0.8971], ["Zn", 0.663, 0.5789, 0.896], ["Zn", 0.8428, 0.3576, 0.494], ["Zn", 0.6971, 0.1532, 0.6482], ["Mg", 0.8596, 0.0869, 0.5036], ["O", 0.8127, 0.7512, 0.6622], ["O", 0.4214, 0.4323, 0.8198], ["O", 0.2164, 0.8502, 0.7347], ["O", 0.5576, 0.0739, 0.6771], ["Mg", 0.8211, 0.6736, 0.7147], ["Mg", 0.0993, 0.1778, 0.4829], ["O", 0.5729, 0.2079, 0.8296], ["O", 0.5178, 0.9165, 0.8656], ["O", 0.5398, 0.7303, 0.9667], ["O", 0.6934, 0.0346, 0.763], ["Zn", 0.1157, 0.97, 0.5344], ["Zn", 0.2667, 0.6042, 0.6203], ["Mg", 0.7343, 0.1906, 0.7382], ["O", 0.5989, 0.1211, 0.9836], ["O", 0.9899, 0.7935, 0.9559], ["Mg", 0.5604, 0.981, 0.7291], ["O", 0.7149, 0.3028, 0.6104], ["Zn", 0.3305, 0.3004, 0.6314], ["O", 0.4972, 0.5631, 0.7393], ["O", 0.2469, 0.5058, 0.7549], ["O", 0.5235, 0.7185, 0.5199], ["O", 0.5056, 0.5387, 0.459], ["O", 0.8606, 0.2434, 0.7807], ["O", 0.4978, 0.9778, 0.5428], ["Zn", 0.4855, 0.2376, 0.6835], ["O", 0.3818, 0.8752, 0.4268], ["O", 0.971, 0.0776, 0.5519], ["Zn", 0.4322, 0.2441, 0.8659], ["Mg", 0.496, 0.9169, 0.6544], ["O", 0.0055, 0.9671, 0.8945], ["Zn", 0.24, 0.7699, 0.6794], ["Mg", 0.124, 0.91, 0.9354], ["Zn", 0.9221, 0.7907, 0.8971], ["O", 0.0407, 0.8172, 0.5263], ["Zn", 0.1109, 0.1814, 0.5729], ["Mg", 0.3553, 0.4742, 0.562], ["O", 0.6135, 0.5059, 0.6621], ["O", 0.3155, 0.6544, 0.5637], ["O", 0.575, 0.2824, 0.735], ["O", 0.7411, 0.5693, 0.9575], ["Mg", 0.8513, 0.1781, 0.5852], ["O", 0.406, 0.2681, 0.9693], ["Mg", 0.9928, 0.2924, 0.8343], ["Mg", 0.3556, 0.4926, 0.7081], ["O", 0.4807, 0.2495, 0.5197], ["Zn", 0.587, 0.4048, 0.8406], ["Zn", 0.0852, 0.5437, 0.7374], ["O", 0.1368, 0.6292, 0.9872], ["O", 0.2868, 0.4623, 0.5081], ["O", 0.733, 0.19, 0.5353], ["Mg", 0.3751, 0.113, 0.5459], ["Zn", 0.4606, 0.4097, 0.9369], ["Zn", 0.2314, 0.1171, 0.826], ["Zn", 0.4983, 0.7451, 0.8498], ["O", 0.1313, 0.7233, 0.6299], ["O", 0.7455, 0.4793, 0.5211], ["O", 0.2678, 0.8186, 0.9115], ["Mg", 0.6071, 0.1577, 0.4897], ["O", 0.5454, 0.8191, 0.7025], ["Zn", 0.9456, 0.1276, 0.9086], ["O", 0.4553, 0.7554, 0.7942], ["Mg", 0.8599, 0.8144, 0.5259], ["Zn", 0.5419, 0.3823, 0.6264], ["O", 0.5438, 0.0257, 0.4555], ["O", 0.7928, 0.4947, 0.7172], ["Zn", 0.2584, 0.9932, 0.6146], ["Mg", 0.5321, 0.668, 0.6657], ["O", 0.2374, 0.7158, 0.4626], ["Mg", 0.3494, 0.9525, 0.8817], ["Mg", 0.3319, 0.8833, 0.7818], ["Mg", 0.0403, 0.9446, 0.8355], ["O", 0.0864, 0.1239, 0.7147], ["Zn", 0.073, 0.5762, 0.8297], ["O", 0.2323, 0.4314, 0.6051], ["O", 0.1216, 0.4084, 0.8408], ["Mg", 0.6415, 0.3466, 0.5523], ["Zn", 0.2474, 0.3868, 0.802], ["Zn", 0.9892, 0.2431, 0.6752], ["O", 0.8118, 0.2394, 0.6866], ["O", 0.3773, 0.8753, 0.9923], ["O", 0.0466, 0.3731, 0.7155], ["Zn", 0.5747, 0.7224, 0.7514], ["Zn", 0.8691, 0.5644, 0.5621], ["O", 0.4731, 0.6218, 0.8884], ["Mg", 0.6213, 0.454, 0.7204], ["Zn", 0.1923, 0.2758, 0.7295], ["Zn", 0.2107, 0.0091, 0.7063], ["O", 0.5321, 0.4817, 0.5748], ["O", 0.2551, 0.6247, 0.8323], ["O", 0.3374, 0.5362, 0.9578], ["O", 0.0578, 0.2312, 0.948], ["O", 0.0024, 0.3061, 0.5078], ["O", 0.7708, 0.7191, 0.5686], ["O", 0.988, 0.059, 0.4589], ["Zn", 0.3614, 0.321, 0.4848], ["O", 0.0541, 0.5297, 0.4542], ["Mg", 0.7718, 0.3189, 0.9197], ["Mg", 0.3896, 0.701, 0.9353], ["O", 0.3145, 0.9392, 0.6652], ["Mg", 0.0572, 0.6876, 0.4849], ["O", 0.3508, 0.6306, 0.6701], ["O", 0.2327, 0.9246, 0.8301], ["Mg", 0.7849, 0.4269, 0.6547], ["O", 0.8517, 0.8958, 0.4218], ["Zn", 0.6894, 0.9176, 0.89], ["Zn", 0.2004, 0.7636, 0.8608], ["O", 0.4442, 0.023, 0.7731], ["O", 0.7478, 0.0197, 0.6102], ["Zn", 0.6617, 0.0193, 0.5596], ["O", 0.8797, 0.3843, 0.4264], ["O", 0.9597, 0.5328, 0.7851], ["O", 0.3368, 0.3534, 0.8982], ["O", 0.3839, 0.3727, 0.4217], ["Zn", 0.0545, 0.4292, 0.6043], ["Mg", 0.7656, 0.1727, 0.8305], ["O", 0.9681, 0.9304, 0.7782], ["O", 0.7026, 0.5329, 0.8387], ["O", 0.3096, 0.1219, 0.8796], ["O", 0.8776, 0.7116, 0.4744], ["Mg", 0.1452, 0.7341, 0.5676], ["Mg", 0.335, 0.5055, 0.8685], ["Zn", 0.7446, 0.8358, 0.6186], ["Mg", 0.6459, 0.6102, 0.4883], ["Zn", 0.6014, 0.6481, 0.5733], ["Mg", 0.7157, 0.7521, 0.9567], ["O", 0.7249, 0.9329, 0.9503], ["O", 0.0088, 0.6813, 0.7107], ["O", 0.0211, 0.7441, 0.8504], ["O", 0.7431, 0.2259, 0.4569], ["Mg", 0.4187, 0.8156, 0.5629], ["O", 0.0557, 0.1278, 0.822], ["Zn", 0.994, 0.1111, 0.7667], ["O", 0.6135, 0.3961, 0.905], ["Mg", 0.9695, 0.6751, 0.6491], ["Zn", 0.4623, 0.2129, 0.7752], ["O", 0.0033, 0.2553, 0.6155]]}, "structure_after_r2scan": {"lattice_angstrom": [[10.88, 0.0, 0.0], [0.0, 10.88, 0.0], [0.0, 0.0, 32.978]], "sites_fractional": [["Si", 0.959, 0.9863, 0.415], ["Si", 0.2732, 0.2685, 0.4058], ["Si", 0.9887, 0.4807, 0.4134], ["Si", 0.2736, 0.7696, 0.4173], ["Si", 0.4842, 0.9753, 0.4139], ["Si", 0.7743, 0.2776, 0.4113], ["Si", 0.4776, 0.4842, 0.4128], ["Si", 0.8005, 0.7507, 0.4333], ["Si", 0.1245, 0.377, 0.3691], ["Si", 0.3816, 0.1186, 0.37], ["Si", 0.1199, 0.8771, 0.3785], ["Si", 0.3708, 0.6278, 0.3728], ["Si", 0.6266, 0.3822, 0.3729], ["Si", 0.8736, 0.1307, 0.3706], ["Si", 0.6157, 0.8832, 0.367], ["Si", 0.8728, 0.63, 0.3756], ["Si", 0.0012, 0.2495, 0.329], ["Si", 0.2457, 0.9962, 0.3319], ["Si", 0.0011, 0.7513, 0.333], ["Si", 0.2504, 0.5036, 0.3296], ["Si", 0.505, 0.251, 0.3306], ["Si", 0.751, 0.0025, 0.3297], ["Si", 0.499, 0.7459, 0.33], ["Si", 0.7519, 0.5052, 0.3313], ["Si", 0.125, 0.125, 0.2887], ["Si", 0.375, 0.375, 0.2887], ["Si", 0.125, 0.625, 0.2887], ["Si", 0.375, 0.875, 0.2887], ["Si", 0.625, 0.125, 0.2887], ["Si", 0.875, 0.375, 0.2887], ["Si", 0.625, 0.625, 0.2887], ["Si", 0.875, 0.875, 0.2887], ["Si", 0.0, 0.0, 0.2474], ["Si", 0.25, 0.25, 0.2474], ["Si", 0.0, 0.5, 0.2474], ["Si", 0.25, 0.75, 0.2474], ["Si", 0.5, 0.0, 0.2474], ["Si", 0.75, 0.25, 0.2474], ["Si", 0.5, 0.5, 0.2474], ["Si", 0.75, 0.75, 0.2474], ["Si", 0.125, 0.375, 0.2062], ["Si", 0.375, 0.125, 0.2062], ["Si", 0.125, 0.875, 0.2062], ["Si", 0.375, 0.625, 0.2062], ["Si", 0.625, 0.375, 0.2062], ["Si", 0.875, 0.125, 0.2062], ["Si", 0.625, 0.875, 0.2062], ["Si", 0.875, 0.625, 0.2062], ["Si", 0.0, 0.25, 0.165], ["Si", 0.25, 0.0, 0.165], ["Si", 0.0, 0.75, 0.165], ["Si", 0.25, 0.5, 0.165], ["Si", 0.5, 0.25, 0.165], ["Si", 0.75, 0.0, 0.165], ["Si", 0.5, 0.75, 0.165], ["Si", 0.75, 0.5, 0.165], ["Si", 0.125, 0.125, 0.1237], ["Si", 0.375, 0.375, 0.1237], ["Si", 0.125, 0.625, 0.1237], ["Si", 0.375, 0.875, 0.1237], ["Si", 0.625, 0.125, 0.1237], ["Si", 0.875, 0.375, 0.1237], ["Si", 0.625, 0.625, 0.1237], ["Si", 0.875, 0.875, 0.1237], ["Si", 0.9936, 0.0037, 0.0794], ["Si", 0.2455, 0.2532, 0.0818], ["Si", 0.0072, 0.4953, 0.0812], ["Si", 0.2473, 0.7527, 0.0846], ["Si", 0.5069, 0.9933, 0.0853], ["Si", 0.7515, 0.2474, 0.079], ["Si", 0.5047, 0.4965, 0.0816], ["Si", 0.7511, 0.7479, 0.082], ["Si", 0.1319, 0.3775, 0.0346], ["Si", 0.375, 0.1174, 0.0486], ["Si", 0.1238, 0.8744, 0.0417], ["Si", 0.3794, 0.6331, 0.0461], ["Si", 0.6254, 0.3727, 0.0363], ["Si", 0.8717, 0.1247, 0.0321], ["Si", 0.6424, 0.889, 0.0426], ["Si", 0.8809, 0.6211, 0.041], ["Si", 0.9857, 0.2736, 0.9908], ["Si", 0.2748, 0.9834, 0.0046], ["Si", 0.0258, 0.7266, 0.9999], ["Si", 0.2485, 0.5358, 0.0004], ["Si", 0.5002, 0.2177, 0.0039], ["Si", 0.7315, 0.057, 0.977], ["Si", 0.4873, 0.7839, 0.0096], ["Si", 0.7782, 0.4841, 0.9969], ["O", 0.9041, 0.5009, 0.6242], ["O", 0.2224, 0.0364, 0.9617], ["Mg", 0.2489, 0.2078, 0.9336], ["Mg", 0.5847, 0.8639, 0.4929], ["O", 0.6619, 0.7412, 0.4506], ["O", 0.2758, 0.1456, 0.599], ["O", 0.7905, 0.1513, 0.9434], ["O", 0.2044, 0.0989, 0.5233], ["O", 0.8722, 0.3758, 0.9762], ["O", 0.7436, 0.7282, 0.7674], ["Mg", 0.567, 0.0071, 0.817], ["O", 0.2443, 0.8735, 0.5714], ["Mg", 0.8908, 0.3811, 0.7502], ["Zn", 0.036, 0.8017, 0.7465], ["Mg", 0.3723, 0.5766, 0.7882], ["O", 0.2738, 0.2129, 0.7805], ["Mg", 0.0996, 0.4395, 0.5069], ["Mg", 0.3654, 0.614, 0.496], ["O", 0.2303, 0.2266, 0.4504], ["O", 0.5334, 0.7682, 0.615], ["O", 0.7456, 0.9286, 0.5135], ["O", 0.742, 0.9855, 0.8408], ["Zn", 0.7844, 0.8941, 0.7888], ["Zn", 0.7996, 0.5944, 0.8027], ["O", 0.8561, 0.2496, 0.8729], ["O", 0.3141, 0.3024, 0.6932], ["O", 0.0374, 0.5435, 0.5517], ["O", 0.7418, 0.7404, 0.8982], ["Zn", 0.6547, 0.5742, 0.8973], ["Zn", 0.8379, 0.3373, 0.496], ["Zn", 0.6886, 0.1371, 0.6486], ["Mg", 0.8618, 0.0658, 0.5066], ["O", 0.8074, 0.7366, 0.6627], ["O", 0.4113, 0.4233, 0.8211], ["O", 0.2083, 0.8356, 0.7351], ["O", 0.5488, 0.0584, 0.677], ["Mg", 0.8125, 0.661, 0.7157], ["Mg", 0.0999, 0.1634, 0.482], ["O", 0.5639, 0.1995, 0.8298], ["O", 0.5104, 0.9076, 0.8655], ["O", 0.5336, 0.7268, 0.9666], ["O", 0.6847, 0.0194, 0.7628], ["Zn", 0.1138, 0.9493, 0.5359], ["Zn", 0.2626, 0.5846, 0.6213], ["Mg", 0.7265, 0.1749, 0.7383], ["O", 0.5942, 0.1161, 0.9844], ["O", 0.9837, 0.7888, 0.9569], ["Mg", 0.5516, 0.966, 0.7294], ["O", 0.7061, 0.2853, 0.6106], ["Zn", 0.3236, 0.285, 0.6318], ["O", 0.4884, 0.549, 0.7401], ["O", 0.238, 0.4939, 0.7556], ["O", 0.5189, 0.7053, 0.5205], ["O", 0.5015, 0.5277, 0.4592], ["O", 0.8506, 0.2294, 0.7808], ["O", 0.4925, 0.9635, 0.5439], ["Zn", 0.4772, 0.2229, 0.6841], ["O", 0.3805, 0.8729, 0.427], ["O", 0.9693, 0.0566, 0.5546], ["Zn", 0.4238, 0.2372, 0.8664], ["Mg", 0.4864, 0.9008, 0.6549], ["O", 0.9992, 0.9612, 0.8954], ["Zn", 0.2318, 0.7542, 0.6799], ["Mg", 0.1177, 0.9057, 0.9368], ["Zn", 0.9145, 0.785, 0.8988], ["O", 0.0396, 0.7937, 0.5273], ["Zn", 0.1067, 0.1662, 0.5727], ["Mg", 0.3505, 0.4584, 0.562], ["O", 0.6055, 0.4898, 0.6626], ["O", 0.3112, 0.6376, 0.5641], ["O", 0.5674, 0.2671, 0.7353], ["O", 0.7358, 0.5649, 0.9581], ["Mg", 0.848, 0.1608, 0.5868], ["O", 0.4032, 0.263, 0.9697], ["Mg", 0.987, 0.2832, 0.8355], ["Mg", 0.3468, 0.4784, 0.709], ["O", 0.4788, 0.2377, 0.5194], ["Zn", 0.5765, 0.3986, 0.8422], ["Zn", 0.0763, 0.5294, 0.7384], ["O", 0.1337, 0.6275, 0.9877], ["O", 0.2816, 0.4508, 0.5078], ["O", 0.7354, 0.1773, 0.5346], ["Mg", 0.3718, 0.1015, 0.5448], ["Zn", 0.4543, 0.4052, 0.9374], ["Zn", 0.223, 0.1063, 0.8267], ["Zn", 0.4929, 0.7357, 0.8502], ["O", 0.1253, 0.7012, 0.6315], ["O", 0.7422, 0.4649, 0.522], ["O", 0.2606, 0.8119, 0.9127], ["Mg", 0.6074, 0.1495, 0.4891], ["O", 0.5379, 0.8041, 0.7027], ["Zn", 0.9375, 0.1204, 0.9102], ["O", 0.4473, 0.7442, 0.7946], ["Mg", 0.8583, 0.7947, 0.5262], ["Zn", 0.5351, 0.3689, 0.6268], ["O", 0.5461, 0.0144, 0.4564], ["O", 0.7826, 0.4816, 0.7187], ["Zn", 0.2523, 0.981, 0.6145], ["Mg", 0.5249, 0.6527, 0.6666], ["O", 0.2396, 0.7114, 0.4617], ["Mg", 0.3428, 0.9451, 0.8825], ["Mg", 0.323, 0.8717, 0.7825], ["Mg", 0.0326, 0.9356, 0.8364], ["O", 0.0772, 0.1092, 0.7148], ["Zn", 0.0652, 0.567, 0.8306], ["O", 0.2285, 0.4143, 0.6048], ["O", 0.1158, 0.399, 0.8424], ["Mg", 0.637, 0.3316, 0.5531], ["Zn", 0.2395, 0.3745, 0.803], ["Zn", 0.9829, 0.2313, 0.6751], ["O", 0.8044, 0.2247, 0.6866], ["O", 0.3764, 0.8762, 0.993], ["O", 0.0374, 0.3585, 0.7165], ["Zn", 0.5667, 0.7081, 0.7524], ["Zn", 0.8593, 0.5463, 0.5654], ["O", 0.4635, 0.6134, 0.8889], ["Mg", 0.6118, 0.439, 0.7215], ["Zn", 0.1831, 0.2606, 0.7299], ["Zn", 0.2005, 0.9935, 0.7066], ["O", 0.5277, 0.4667, 0.575], ["O", 0.2451, 0.6171, 0.8327], ["O", 0.3302, 0.5296, 0.9585], ["O", 0.052, 0.2274, 0.9487], ["O", 0.0013, 0.2899, 0.5077], ["O", 0.7652, 0.7031, 0.5687], ["O", 0.9839, 0.0436, 0.4601], ["Zn", 0.362, 0.3136, 0.4841], ["O", 0.054, 0.5236, 0.455], ["Mg", 0.7659, 0.3138, 0.9206], ["Mg", 0.383, 0.6934, 0.9359], ["O", 0.3043, 0.9243, 0.6654], ["Mg", 0.0618, 0.6913, 0.4788], ["O", 0.3446, 0.6163, 0.6709], ["O", 0.225, 0.9153, 0.8307], ["Mg", 0.7766, 0.4092, 0.656], ["O", 0.8426, 0.8904, 0.4202], ["Zn", 0.6812, 0.9124, 0.8911], ["Zn", 0.1924, 0.7553, 0.8623], ["O", 0.4359, 0.011, 0.7732], ["O", 0.7416, 0.004, 0.6108], ["Zn", 0.6561, 0.0035, 0.5603], ["O", 0.8798, 0.3801, 0.4265], ["O", 0.9507, 0.5172, 0.7867], ["O", 0.3299, 0.3462, 0.8991], ["O", 0.3827, 0.3661, 0.4209], ["Zn", 0.0479, 0.4185, 0.6013], ["Mg", 0.7572, 0.165, 0.8317], ["O", 0.9603, 0.9179, 0.7793], ["O", 0.6863, 0.5317, 0.8386], ["O", 0.3021, 0.1147, 0.8798], ["O", 0.8835, 0.7093, 0.4718], ["Mg", 0.1395, 0.7116, 0.5693], ["Mg", 0.3231, 0.4974, 0.8696], ["Zn", 0.7375, 0.8189, 0.6191], ["Mg", 0.6408, 0.5953, 0.4892], ["Zn", 0.5948, 0.6338, 0.5741], ["Mg", 0.7099, 0.7482, 0.9578], ["O", 0.7206, 0.9291, 0.9509], ["O", 0.9998, 0.6673, 0.7124], ["O", 0.0134, 0.735, 0.852], ["O", 0.7325, 0.2291, 0.456], ["Mg", 0.4124, 0.8001, 0.5637], ["O", 0.0478, 0.119, 0.8219], ["Zn", 0.9844, 0.0983, 0.7671], ["O", 0.608, 0.3907, 0.9054], ["Mg", 0.9629, 0.6555, 0.6507], ["Zn", 0.4528, 0.1992, 0.7751], ["O", 0.9989, 0.2424, 0.6152]]}, "definitions": "The barrier for holes is the channel's valence edge less the insulator's, and that for electrons is the insulator's conduction edge less the channel's. By our own rule, the glass's valence edge passes over one filled level for every 20 anions, which in oxides usually puts it 0.2 to 0.7 eV under the highest, and with nitrogen can put it further. Its conduction edge passes over up to as many empty levels that are spread over fewer than ten atoms.", "run_times": ["r²SCAN and HSE06 on the channel's crystal in our DFT code (8 atoms): 26 s on 16 vCPUs (Intel Xeon).", "melt, quench and vibrations of the glass with PET-MAD, 6 runs (136 atoms): 1,378 to 4,436 s each on 4 vCPUs (AMD EPYC, Intel Xeon).", "r²SCAN relaxation of the glass in our DFT code, 6 runs (136 atoms): 295 to 636 s each on 16 vCPUs (AMD EPYC, Intel Xeon).", "levels of the glass in our DFT code, once with HSE06 and twice with dielectric-dependent PBE0, 6 runs (136 atoms): 418 to 1,185 s each on 16 vCPUs (AMD EPYC, Intel Xeon).", "melt and quench of the insulator on the channel with PET-MAD, 10 runs (256 atoms): 845 to 4,415 s each on 16 vCPUs (AMD EPYC, Intel Xeon).", "r²SCAN relaxation of the stack in our DFT code, 10 runs (256 atoms): 125 to 517 s each on 16 vCPUs (AMD EPYC, Intel Xeon)."]}